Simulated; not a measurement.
{"material": "amorphous Hf₂La₂O₇ on InGaP₂", "family": "amorphous insulators on silicon, germanium and other cubic channels", "design": {"channel": "InGaP2", "host": "La", "guest": "Hf", "share": 0.5, "nitrogen": 0}, "what": "one periodic stack of amorphous Hf₂La₂O₇ and InGaP₂(001), with two interfaces", "formula": "Ga24Hf22In24La22O89P40", "method": "A stack is periodic, with two abrupt interfaces on InGaP₂(001), and has no native oxide, interlayer, hydrogen or fixed charge. Both of the channel's faces end in Ga and In. The insulator has just enough extra anions to take the electrons of the faces' cut bonds. The channel is an unstrained, ordered cell of eight atoms, and not a random alloy. The insulator was melted and quenched between the faces by the learned potential PET-MAD, with every mass set to 25 u, under restraints that keep the channel whole, its back bonds free of anions, the anions apart and the film unpolarised. Then r²SCAN relaxed it for up to about eight steps at one k-point, with the channel's inner planes held, and lined up the two sides by the potentials at their atoms. The insulator's edges are medians over 6 cells of the glass alone, which PET-MAD quenched and r²SCAN relaxed. They are from PBE0 with 1/ε∞ of exact exchange, in one snapshot of PET-MAD's zero-point and 300 K vibrations. The channel's edges are HSE06's at r²SCAN's lattice, with the valence edge raised as spin–orbit coupling raises r²SCAN's. The code is our DFT code, but for the channel's lattice and spin–orbit shift and the glass's ε∞, which are VASP's.", "check_against_measurements": {"summary": "This method failed its check, against internal photoemission from one group on 12 channels and photoemission from seven groups on silicon. Between channels, a change in the insulator's conduction edge over the channel's valence edge was 0.68 eV off (root mean square), where 0.5 was allowed and predicting no change gives 0.70. A change of insulator was 0.69 eV off for electrons, against 0.64, and 0.87 for holes, against 0.92. Without silica, both were about twice as far off as predicting no change. Against internal photoemission, the conduction edges of insulators other than silica lay 0.5 eV too low on silicon, on average, and 0.5 eV too high on germanium. Barriers for holes were 0.7 eV too high on average, and Al₂O₃'s and HfO₂'s on silicon 0.9 to 2.3 eV too high. Nine of the alloy channels weren't compared, SiGe among them. The channel's gap, which the barrier for electrons subtracts, is unchecked, as are the density, the permittivity and the bonds.", "properties": {}}, "caveats": ["The potential feels no long-range field, and it sets where the ions near the interface end up, and so the interface's dipole. Melting eight pairs again in r²SCAN moved their mean barriers by up to 0.7 eV, and the standard errors leave that out.", "A stack has a gap if r²SCAN gives it over 0.3 eV at its one k-point. The others are averaged in, and the mean is unsound if they are the majority.", "By our own rule, a cell is partly crystallised if its cations' strongest Bragg peak is over half a perfect crystal's. Glassy ones have 0.15 to 0.4 of it, and some lie between.", "The hybrid's gaps of these glasses can miss those of real films by about 2 eV either way. Silica's is 9.9 eV against a measured 8.9 (Afanas'ev and Stesmans, 2000)."], "this_stack": {"electron_barrier_ev": 1.559, "hole_barrier_ev": 2.465, "r2scan_gap_at_one_k_point_ev": 2.111}, "mean_of_all_stacks": {"electron_barrier_ev": 1.782, "hole_barrier_ev": 2.241, "percent_with_a_gap": 100.0}, "partly_crystallised": false, "strongest_bragg_peak_of_the_cations": 0.327, "mean_atom_of_the_channel_faces": {"bonds_to_insulator_anions": 2.438, "bonds_to_insulator_cations": 0.0, "bonds_along_the_face": 0.0, "share_with_under_four_bonds": 0.0}, "largest_force_left_ev_angstrom": 0.332, "quench_ps": 14.1, "structure_from_learned_potential": {"lattice_angstrom": [[11.355, 0.0, 0.0], [0.0, 11.355, 0.0], [0.0, 0.0, 31.937]], "sites_fractional": [["Ga", 0.0186, 0.0102, 0.4391], ["In", 0.233, 0.2411, 0.4527], ["Ga", 0.9869, 0.5025, 0.4499], ["In", 0.2693, 0.7647, 0.4374], ["Ga", 0.5082, 0.9826, 0.4288], ["In", 0.7147, 0.2061, 0.4544], ["Ga", 0.5193, 0.4902, 0.4497], ["In", 0.7411, 0.7353, 0.458], ["P", 0.1111, 0.3754, 0.4061], ["P", 0.379, 0.1292, 0.4012], ["P", 0.1154, 0.8719, 0.3964], ["P", 0.3934, 0.6143, 0.4022], ["P", 0.6186, 0.3602, 0.4038], ["P", 0.8803, 0.1282, 0.4032], ["P", 0.6343, 0.8547, 0.3968], ["P", 0.8785, 0.6267, 0.4038], ["Ga", 0.9981, 0.2509, 0.3576], ["In", 0.2519, 0.0035, 0.3539], ["Ga", 0.9936, 0.7441, 0.3556], ["In", 0.2474, 0.4965, 0.3578], ["Ga", 0.498, 0.2507, 0.3562], ["In", 0.7542, 0.0004, 0.3554], ["Ga", 0.502, 0.7449, 0.3554], ["In", 0.7481, 0.4976, 0.358], ["P", 0.1144, 0.125, 0.3111], ["P", 0.3856, 0.375, 0.3111], ["P", 0.1144, 0.625, 0.3111], ["P", 0.3856, 0.875, 0.3111], ["P", 0.6144, 0.125, 0.3111], ["P", 0.8856, 0.375, 0.3111], ["P", 0.6144, 0.625, 0.3111], ["P", 0.8856, 0.875, 0.3111], ["Ga", 0.0, 0.0, 0.2667], ["In", 0.25, 0.25, 0.2667], ["Ga", 0.0, 0.5, 0.2667], ["In", 0.25, 0.75, 0.2667], ["Ga", 0.5, 0.0, 0.2667], ["In", 0.75, 0.25, 0.2667], ["Ga", 0.5, 0.5, 0.2667], ["In", 0.75, 0.75, 0.2667], ["P", 0.1144, 0.375, 0.2222], ["P", 0.3856, 0.125, 0.2222], ["P", 0.1144, 0.875, 0.2222], ["P", 0.3856, 0.625, 0.2222], ["P", 0.6144, 0.375, 0.2222], ["P", 0.8856, 0.125, 0.2222], ["P", 0.6144, 0.875, 0.2222], ["P", 0.8856, 0.625, 0.2222], ["Ga", 0.0, 0.25, 0.1778], ["In", 0.25, 0.0, 0.1778], ["Ga", 0.0, 0.75, 0.1778], ["In", 0.25, 0.5, 0.1778], ["Ga", 0.5, 0.25, 0.1778], ["In", 0.75, 0.0, 0.1778], ["Ga", 0.5, 0.75, 0.1778], ["In", 0.75, 0.5, 0.1778], ["P", 0.1144, 0.125, 0.1333], ["P", 0.3856, 0.375, 0.1333], ["P", 0.1144, 0.625, 0.1333], ["P", 0.3856, 0.875, 0.1333], ["P", 0.6144, 0.125, 0.1333], ["P", 0.8856, 0.375, 0.1333], ["P", 0.6144, 0.625, 0.1333], ["P", 0.8856, 0.875, 0.1333], ["Ga", 0.0041, 0.0001, 0.0899], ["In", 0.2546, 0.245, 0.0857], ["Ga", 0.0016, 0.4963, 0.0898], ["In", 0.2545, 0.746, 0.0878], ["Ga", 0.4974, 0.0064, 0.0889], ["In", 0.7505, 0.2532, 0.0851], ["Ga", 0.5006, 0.499, 0.0879], ["In", 0.7534, 0.747, 0.0905], ["P", 0.1179, 0.3803, 0.0429], ["P", 0.391, 0.1221, 0.0387], ["P", 0.1277, 0.8864, 0.0464], ["P", 0.393, 0.6234, 0.0409], ["P", 0.6154, 0.3864, 0.0377], ["P", 0.8937, 0.1204, 0.0435], ["P", 0.6229, 0.8843, 0.0502], ["P", 0.8866, 0.6191, 0.0455], ["Ga", 0.0151, 0.2361, 0.0009], ["In", 0.2639, 0.9843, 0.9919], ["Ga", 0.013, 0.7573, 0.0089], ["In", 0.2675, 0.4891, 0.9949], ["Ga", 0.5136, 0.2453, 0.993], ["In", 0.7672, 0.9828, 0.0017], ["Ga", 0.5081, 0.7735, 0.0061], ["In", 0.71, 0.5595, 0.9969], ["O", 0.6279, 0.3323, 0.7662], ["La", 0.0542, 0.4898, 0.5506], ["O", 0.976, 0.9285, 0.4881], ["O", 0.5108, 0.023, 0.6619], ["O", 0.933, 0.8177, 0.6386], ["O", 0.0948, 0.1895, 0.8916], ["O", 0.1491, 0.2331, 0.6576], ["O", 0.5049, 0.7931, 0.6924], ["O", 0.8861, 0.4398, 0.6849], ["O", 0.7583, 0.5484, 0.7517], ["O", 0.889, 0.8329, 0.9804], ["O", 0.9234, 0.419, 0.495], ["La", 0.3441, 0.7905, 0.9089], ["O", 0.4391, 0.8939, 0.5496], ["La", 0.2782, 0.4075, 0.6627], ["O", 0.1919, 0.9055, 0.9352], ["O", 0.0807, 0.1636, 0.7413], ["La", 0.4383, 0.2379, 0.7559], ["O", 0.1729, 0.4231, 0.9365], ["La", 0.6522, 0.9421, 0.8184], ["Hf", 0.7416, 0.3905, 0.7202], ["O", 0.4083, 0.8817, 0.4586], ["O", 0.7989, 0.4078, 0.8303], ["La", 0.3083, 0.9959, 0.5093], ["O", 0.7553, 0.1332, 0.8023], ["La", 0.5553, 0.2143, 0.6361], ["O", 0.5991, 0.0643, 0.4671], ["Hf", 0.218, 0.499, 0.8794], ["La", 0.0361, 0.973, 0.9045], ["La", 0.2434, 0.821, 0.7969], ["O", 0.1119, 0.109, 0.4737], ["La", 0.6472, 0.0235, 0.5359], ["La", 0.7764, 0.7276, 0.5704], ["O", 0.2761, 0.1596, 0.8107], ["O", 0.3321, 0.1121, 0.9146], ["Hf", 0.1517, 0.2638, 0.789], ["O", 0.3541, 0.3456, 0.5915], ["O", 0.7219, 0.6307, 0.6467], ["O", 0.2599, 0.3585, 0.7472], ["O", 0.8695, 0.5191, 0.5804], ["O", 0.0358, 0.5329, 0.8829], ["La", 0.129, 0.8653, 0.6148], ["O", 0.4449, 0.5651, 0.6651], ["O", 0.6457, 0.3963, 0.6694], ["O", 0.2181, 0.804, 0.4991], ["O", 0.9198, 0.7113, 0.7186], ["O", 0.0924, 0.6648, 0.7882], ["Hf", 0.7724, 0.772, 0.9287], ["O", 0.0855, 0.6041, 0.481], ["O", 0.2955, 0.7648, 0.6428], ["Hf", 0.4481, 0.9606, 0.716], ["O", 0.5323, 0.0175, 0.7645], ["O", 0.7677, 0.1565, 0.6182], ["La", 0.7859, 0.3453, 0.5451], ["Hf", 0.9444, 0.8875, 0.7037], ["O", 0.0156, 0.2276, 0.5669], ["O", 0.2439, 0.0288, 0.6349], ["La", 0.4792, 0.8572, 0.6186], ["O", 0.4361, 0.4608, 0.4987], ["O", 0.8004, 0.5907, 0.9393], ["O", 0.5928, 0.3981, 0.584], ["La", 0.6897, 0.735, 0.7147], ["O", 0.1426, 0.1487, 0.9772], ["Hf", 0.1696, 0.0776, 0.6908], ["O", 0.5525, 0.026, 0.8816], ["Hf", 0.6551, 0.114, 0.9207], ["O", 0.8989, 0.9715, 0.5717], ["O", 0.5615, 0.6624, 0.5826], ["O", 0.0864, 0.8699, 0.8458], ["O", 0.6369, 0.1204, 0.9838], ["O", 0.3354, 0.64, 0.7648], ["O", 0.9126, 0.9683, 0.7582], ["Hf", 0.9813, 0.0767, 0.5319], ["O", 0.3761, 0.5573, 0.9088], ["O", 0.755, 0.2105, 0.8825], ["O", 0.1159, 0.9061, 0.6947], ["Hf", 0.2204, 0.2402, 0.9298], ["La", 0.9864, 0.5163, 0.9582], ["Hf", 0.0264, 0.7002, 0.8543], ["La", 0.9509, 0.5915, 0.6484], ["O", 0.5754, 0.427, 0.86], ["O", 0.1438, 0.009, 0.555], ["O", 0.4281, 0.285, 0.6844], ["O", 0.3168, 0.2276, 0.5113], ["O", 0.8693, 0.7088, 0.5055], ["O", 0.1169, 0.6516, 0.981], ["La", 0.9331, 0.3198, 0.8767], ["La", 0.9459, 0.2637, 0.651], ["O", 0.4015, 0.8536, 0.9736], ["O", 0.9332, 0.7772, 0.8995], ["O", 0.9911, 0.2254, 0.8129], ["O", 0.7573, 0.9647, 0.9332], ["O", 0.8306, 0.2347, 0.7196], ["La", 0.2201, 0.1858, 0.5885], ["Hf", 0.6709, 0.285, 0.8274], ["O", 0.0867, 0.4552, 0.6208], ["O", 0.8235, 0.1484, 0.5108], ["O", 0.9654, 0.0531, 0.664], ["O", 0.8817, 0.6542, 0.8205], ["Hf", 0.0401, 0.7616, 0.5064], ["O", 0.3766, 0.3472, 0.9688], ["La", 0.6838, 0.601, 0.8306], ["O", 0.3179, 0.8482, 0.7315], ["Hf", 0.8175, 0.9875, 0.6293], ["O", 0.0321, 0.4527, 0.758], ["O", 0.6148, 0.6061, 0.4723], ["O", 0.6284, 0.7131, 0.9715], ["Hf", 0.2013, 0.5256, 0.764], ["O", 0.6826, 0.7672, 0.8753], ["O", 0.3648, 0.9181, 0.8466], ["Hf", 0.344, 0.6943, 0.6981], ["La", 0.482, 0.7089, 0.5157], ["O", 0.0522, 0.708, 0.5648], ["O", 0.658, 0.8177, 0.5133], ["O", 0.5095, 0.2013, 0.8293], ["Hf", 0.9005, 0.1397, 0.7664], ["O", 0.2131, 0.674, 0.8632], ["O", 0.944, 0.3129, 0.9564], ["O", 0.2037, 0.5754, 0.7009], ["O", 0.6253, 0.2914, 0.5073], ["Hf", 0.4643, 0.3213, 0.5393], ["Hf", 0.5861, 0.5317, 0.6284], ["Hf", 0.9319, 0.59, 0.765], ["O", 0.7702, 0.915, 0.6865], ["O", 0.3207, 0.085, 0.7215], ["Hf", 0.3916, 0.0922, 0.8573], ["O", 0.5576, 0.2668, 0.9334], ["O", 0.3225, 0.3351, 0.8815], ["Hf", 0.4638, 0.3991, 0.907], ["O", 0.6816, 0.9036, 0.5992], ["O", 0.4962, 0.1522, 0.5658], ["O", 0.6484, 0.7677, 0.7847], ["O", 0.1888, 0.4282, 0.8218]]}, "structure_after_r2scan": {"lattice_angstrom": [[11.355, 0.0, 0.0], [0.0, 11.355, 0.0], [0.0, 0.0, 31.937]], "sites_fractional": [["Ga", 0.0172, 0.0101, 0.4394], ["In", 0.2305, 0.2449, 0.4523], ["Ga", 0.9798, 0.5022, 0.4513], ["In", 0.266, 0.765, 0.4375], ["Ga", 0.504, 0.984, 0.4283], ["In", 0.7118, 0.2086, 0.4553], ["Ga", 0.5174, 0.4948, 0.4494], ["In", 0.7364, 0.7406, 0.4558], ["P", 0.1062, 0.377, 0.4063], ["P", 0.3757, 0.131, 0.401], ["P", 0.1126, 0.871, 0.3963], ["P", 0.3911, 0.6159, 0.4019], ["P", 0.6157, 0.361, 0.4042], ["P", 0.8787, 0.1299, 0.404], ["P", 0.6302, 0.8574, 0.3958], ["P", 0.876, 0.6275, 0.4036], ["Ga", 0.9974, 0.2502, 0.3578], ["In", 0.2506, 0.0023, 0.3541], ["Ga", 0.992, 0.742, 0.3553], ["In", 0.2458, 0.4961, 0.358], ["Ga", 0.4973, 0.2504, 0.3561], ["In", 0.7548, 0.0018, 0.3555], ["Ga", 0.4998, 0.7443, 0.355], ["In", 0.7468, 0.4961, 0.3582], ["P", 0.1144, 0.125, 0.3111], ["P", 0.3856, 0.375, 0.3111], ["P", 0.1144, 0.625, 0.3111], ["P", 0.3856, 0.875, 0.3111], ["P", 0.6144, 0.125, 0.3111], ["P", 0.8856, 0.375, 0.3111], ["P", 0.6144, 0.625, 0.3111], ["P", 0.8856, 0.875, 0.3111], ["Ga", 0.0, 0.0, 0.2667], ["In", 0.25, 0.25, 0.2667], ["Ga", 0.0, 0.5, 0.2667], ["In", 0.25, 0.75, 0.2667], ["Ga", 0.5, 0.0, 0.2667], ["In", 0.75, 0.25, 0.2667], ["Ga", 0.5, 0.5, 0.2667], ["In", 0.75, 0.75, 0.2667], ["P", 0.1144, 0.375, 0.2222], ["P", 0.3856, 0.125, 0.2222], ["P", 0.1144, 0.875, 0.2222], ["P", 0.3856, 0.625, 0.2222], ["P", 0.6144, 0.375, 0.2222], ["P", 0.8856, 0.125, 0.2222], ["P", 0.6144, 0.875, 0.2222], ["P", 0.8856, 0.625, 0.2222], ["Ga", 0.0, 0.25, 0.1778], ["In", 0.25, 0.0, 0.1778], ["Ga", 0.0, 0.75, 0.1778], ["In", 0.25, 0.5, 0.1778], ["Ga", 0.5, 0.25, 0.1778], ["In", 0.75, 0.0, 0.1778], ["Ga", 0.5, 0.75, 0.1778], ["In", 0.75, 0.5, 0.1778], ["P", 0.1144, 0.125, 0.1333], ["P", 0.3856, 0.375, 0.1333], ["P", 0.1144, 0.625, 0.1333], ["P", 0.3856, 0.875, 0.1333], ["P", 0.6144, 0.125, 0.1333], ["P", 0.8856, 0.375, 0.1333], ["P", 0.6144, 0.625, 0.1333], ["P", 0.8856, 0.875, 0.1333], ["Ga", 0.0032, 0.0008, 0.0894], ["In", 0.2519, 0.2473, 0.0854], ["Ga", 0.9984, 0.5007, 0.0893], ["In", 0.2514, 0.7492, 0.0877], ["Ga", 0.4957, 0.0083, 0.0881], ["In", 0.7486, 0.2535, 0.0859], ["Ga", 0.4975, 0.5008, 0.0873], ["In", 0.749, 0.7508, 0.0899], ["P", 0.1161, 0.3853, 0.0439], ["P", 0.3846, 0.1217, 0.0379], ["P", 0.126, 0.8884, 0.0454], ["P", 0.3869, 0.6271, 0.0411], ["P", 0.6131, 0.3831, 0.0392], ["P", 0.8873, 0.1194, 0.0441], ["P", 0.6154, 0.8838, 0.0486], ["P", 0.8822, 0.6232, 0.0448], ["Ga", 0.0067, 0.2446, 0.0042], ["In", 0.2552, 0.9908, 0.9877], ["Ga", 0.011, 0.7594, 0.0072], ["In", 0.2578, 0.4988, 0.9936], ["Ga", 0.5086, 0.2451, 0.9941], ["In", 0.7617, 0.9816, 0.0004], ["Ga", 0.4938, 0.7764, 0.0037], ["In", 0.7024, 0.5558, 0.9993], ["O", 0.6013, 0.3455, 0.7678], ["La", 0.042, 0.486, 0.553], ["O", 0.9773, 0.9304, 0.4888], ["O", 0.4853, 0.0297, 0.659], ["O", 0.9463, 0.8253, 0.6433], ["O", 0.0554, 0.1713, 0.8948], ["O", 0.1388, 0.2501, 0.6574], ["O", 0.4983, 0.8047, 0.692], ["O", 0.8844, 0.4714, 0.7023], ["O", 0.7358, 0.5631, 0.7548], ["O", 0.8903, 0.8389, 0.9772], ["O", 0.9126, 0.4211, 0.4961], ["La", 0.3161, 0.8214, 0.9026], ["O", 0.4368, 0.9027, 0.5496], ["La", 0.2668, 0.4219, 0.6638], ["O", 0.1593, 0.9011, 0.9383], ["O", 0.0523, 0.1935, 0.7371], ["La", 0.4127, 0.2482, 0.7554], ["O", 0.1661, 0.4176, 0.9352], ["La", 0.6084, 0.9659, 0.8156], ["Hf", 0.7203, 0.4035, 0.725], ["O", 0.4067, 0.8804, 0.4585], ["O", 0.7814, 0.4006, 0.8277], ["La", 0.3043, 0.0015, 0.5075], ["O", 0.734, 0.1369, 0.8021], ["La", 0.5513, 0.2192, 0.6377], ["O", 0.5937, 0.0675, 0.4662], ["Hf", 0.2058, 0.5056, 0.879], ["La", 0.9913, 0.956, 0.9099], ["La", 0.1746, 0.8971, 0.7863], ["O", 0.1103, 0.1112, 0.4732], ["La", 0.634, 0.0307, 0.5354], ["La", 0.7715, 0.7346, 0.567], ["O", 0.249, 0.1848, 0.8094], ["O", 0.2949, 0.0961, 0.9182], ["Hf", 0.124, 0.2935, 0.785], ["O", 0.3357, 0.3618, 0.5882], ["O", 0.7143, 0.644, 0.6479], ["O", 0.2423, 0.3738, 0.7421], ["O", 0.8536, 0.5229, 0.5814], ["O", 0.0215, 0.5208, 0.8793], ["La", 0.1267, 0.872, 0.6113], ["O", 0.4396, 0.5751, 0.6614], ["O", 0.6463, 0.4074, 0.67], ["O", 0.216, 0.8025, 0.4997], ["O", 0.9068, 0.7228, 0.721], ["O", 0.0864, 0.6764, 0.7858], ["Hf", 0.7515, 0.7606, 0.9288], ["O", 0.081, 0.6003, 0.4825], ["O", 0.2915, 0.7828, 0.6444], ["Hf", 0.4233, 0.968, 0.7133], ["O", 0.5221, 0.0352, 0.7552], ["O", 0.7699, 0.1719, 0.6206], ["La", 0.778, 0.3425, 0.5476], ["Hf", 0.9365, 0.8948, 0.7056], ["O", 0.0196, 0.2399, 0.5614], ["O", 0.2204, 0.0375, 0.6376], ["La", 0.4844, 0.856, 0.6184], ["O", 0.4341, 0.4662, 0.4983], ["O", 0.782, 0.5797, 0.9403], ["O", 0.5833, 0.4009, 0.5854], ["La", 0.6792, 0.7508, 0.7181], ["O", 0.1352, 0.1565, 0.9822], ["Hf", 0.1475, 0.0923, 0.691], ["O", 0.5141, 0.0236, 0.8836], ["Hf", 0.6308, 0.1025, 0.9205], ["O", 0.9152, 0.9821, 0.5754], ["O", 0.5619, 0.6679, 0.5809], ["O", 0.0505, 0.8722, 0.8461], ["O", 0.6324, 0.1161, 0.9837], ["O", 0.3625, 0.6137, 0.7578], ["O", 0.9084, 0.9799, 0.7606], ["Hf", 0.9828, 0.0837, 0.5307], ["O", 0.3616, 0.5512, 0.9064], ["O", 0.727, 0.2044, 0.8828], ["O", 0.1079, 0.9253, 0.7117], ["Hf", 0.1834, 0.2306, 0.9286], ["La", 0.9764, 0.5222, 0.9541], ["Hf", 0.0116, 0.6974, 0.8514], ["La", 0.9317, 0.6076, 0.65], ["O", 0.5608, 0.4191, 0.8626], ["O", 0.1473, 0.0171, 0.5543], ["O", 0.4142, 0.2893, 0.6825], ["O", 0.3164, 0.23, 0.5104], ["O", 0.8652, 0.7142, 0.5029], ["O", 0.112, 0.6471, 0.9805], ["La", 0.9062, 0.3141, 0.8777], ["La", 0.9396, 0.2847, 0.6618], ["O", 0.3914, 0.8571, 0.9692], ["O", 0.9137, 0.7523, 0.8999], ["O", 0.9767, 0.2294, 0.8136], ["O", 0.7449, 0.9563, 0.9308], ["O", 0.8098, 0.2491, 0.7226], ["La", 0.2143, 0.1945, 0.5891], ["Hf", 0.6461, 0.2888, 0.8281], ["O", 0.0622, 0.4634, 0.6253], ["O", 0.819, 0.1461, 0.512], ["O", 0.9653, 0.0634, 0.6664], ["O", 0.8704, 0.6448, 0.8172], ["Hf", 0.0377, 0.7595, 0.5058], ["O", 0.3902, 0.3758, 0.9727], ["La", 0.6672, 0.6042, 0.8284], ["O", 0.3169, 0.8397, 0.7379], ["Hf", 0.8206, 0.0038, 0.6292], ["O", 0.0316, 0.4492, 0.7689], ["O", 0.6118, 0.612, 0.4715], ["O", 0.6215, 0.7109, 0.9743], ["Hf", 0.2072, 0.5458, 0.7651], ["O", 0.659, 0.7538, 0.878], ["O", 0.317, 0.952, 0.8393], ["Hf", 0.3418, 0.6993, 0.6989], ["La", 0.4775, 0.7162, 0.5138], ["O", 0.04, 0.7118, 0.5646], ["O", 0.6542, 0.8242, 0.5123], ["O", 0.4923, 0.1876, 0.8256], ["Hf", 0.8811, 0.1488, 0.7686], ["O", 0.189, 0.6794, 0.8689], ["O", 0.9402, 0.3181, 0.9579], ["O", 0.191, 0.5945, 0.702], ["O", 0.6202, 0.2913, 0.5084], ["Hf", 0.4564, 0.3289, 0.5399], ["Hf", 0.5836, 0.5394, 0.6279], ["Hf", 0.9223, 0.5838, 0.7615], ["O", 0.7678, 0.9282, 0.6853], ["O", 0.2927, 0.0844, 0.7264], ["Hf", 0.3562, 0.1182, 0.8582], ["O", 0.5304, 0.2482, 0.9337], ["O", 0.3147, 0.3042, 0.8847], ["Hf", 0.445, 0.393, 0.91], ["O", 0.6871, 0.9167, 0.598], ["O", 0.4896, 0.1628, 0.5683], ["O", 0.6343, 0.7847, 0.7865], ["O", 0.2111, 0.4429, 0.821]]}, "definitions": "The barrier for holes is the channel's valence edge less the insulator's, and that for electrons is the insulator's conduction edge less the channel's. By our own rule, the glass's valence edge passes over one filled level for every 20 anions, which in oxides usually puts it 0.2 to 0.7 eV under the highest, and with nitrogen can put it further. Its conduction edge passes over up to as many empty levels that are spread over fewer than ten atoms.", "run_times": ["r²SCAN and HSE06 on the channel's crystal in our DFT code (8 atoms): 85 s on 16 vCPUs (Intel Xeon).", "melt, quench and vibrations of the glass with PET-MAD, 6 runs (99 atoms): 818 to 2,254 s each on 4 vCPUs (AMD EPYC, Intel Xeon).", "r²SCAN relaxation of the glass in our DFT code, 6 runs (99 atoms): 129 to 934 s each on 16 vCPUs (AMD EPYC, Intel Xeon).", "levels of the glass in our DFT code, once with HSE06 and twice with dielectric-dependent PBE0, 6 runs (99 atoms): 466 to 1,230 s each on 16 vCPUs (AMD EPYC, Intel Xeon).", "melt and quench of the insulator on the channel with PET-MAD, 10 runs (221 atoms): 504 to 1,746 s each on 16 vCPUs (AMD EPYC, Intel Xeon).", "r²SCAN relaxation of the stack in our DFT code, 10 runs (221 atoms): 222 to 866 s each on 16 vCPUs (AMD EPYC, Intel Xeon)."]}